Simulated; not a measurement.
{"step": "Hf(CH3O)* → Hf* + CH3O*", "face": "HfSi(210)", "about": "Part of a network of reactions for the thermal atomic layer deposition of HfSi on itself. The slab was cut from the crystal at rev-vdW-DF2's lattice (a = 6.878, b = 3.778, c = 5.234 Å), and is 6.0 Å thick, with its lowest 42% of atoms held and Si outermost. In rev-vdW-DF2 it had the lowest surface energy of 39 endings of 9 low-index faces that aren't polar, each in its smallest cell, at chemical potentials midway between those of the film's equilibria with its two neighbouring solids. In rev-vdW-DF2's tests of this slab with Cl, CO and an adatom, a finer k-mesh than the energies' moved an energy of adsorption by up to 0.004 eV (0.2%), a wider cell (where the site was the same) by 0.009 eV (0.5%), and more held layers by 0.07 eV (4.1%), where the percentages are of those energies' mean size.", "method": "Plane-wave PAW DFT in our DFT code. rev-vdW-DF2 made the structures and vibrations, from starts that learned potentials proposed, and r²SCAN+rVV10, optB88-vdW and RPBE are single points on those structures. optB88-vdW is close kin to rev-vdW-DF2, so their agreement shows little, and RPBE has no dispersion, so it binds large fragments too weakly. A star marks what is adsorbed. Each fragment is alone in its cell on a clean face, where a film that grows is crowded and rough. Energies are electronic, with no zero-point energy unless they say so. The slab is Hf24Si24, with its lowest 20 atoms held, in a cell of 1.07 nm² by 22.5 Å, with a dipole correction. Its k-mesh is 2×2 shifted for structures and 3×3 for energies, which are extrapolated from a Gaussian smearing of 0.2 eV. Each energy had a search for lower electronic states. rev-vdW-DF2's also tested for a magnet, and the other methods have spin only where it found one. Wavenumbers are with the slab held still, so by the reduced mass the stretch of a bond to one of its atoms is too low, by up to about half where that atom is much the lighter. Reactants and products are each at their lowest found, and apart, from runs that aren't among those timed here. Atoms count as bonded within 1.22 times the sum of their covalent radii plus 0.1 Å, and hollows of different stacking aren't told apart.", "search": "The learned potential PET-MAD began 18 scans and 40 guesses with the bonds half made, and refined the lowest, which it also tried at 24 other places. Another learned potential climbed from 32 copies of the lowest tops. DFT tried 4 of the lowest paths, and a lower one may exist. Moves between sites and conformers are taken to be faster than the step. One calculator jumped between all these structures, which is the likely cause of any warning on its trajectory's energy.", "known_errors": ["Against 15 barriers of small molecules on Ru, Rh, Ir and NiAl, derived from measurements (three are those of functionals that match molecular beams, one of them RPBE), the mean absolute error was 0.41 eV (46% of the mean size) in rev-vdW-DF2, 0.50 (55%) in r²SCAN+rVV10, 0.35 (39%) in optB88-vdW and 0.16 (18%) in RPBE. On average rev-vdW-DF2 put the 7 from the gas 0.56 eV (77%) too low, the 5 splittings on the surface 0.29 eV (31%) too low and the 3 recombinations 0.28 eV (22%) too high. In rev-vdW-DF2, 29 differences between them of over 0.2 eV (0.87 on average) were 58% off, and 86% had the right sign. So rev-vdW-DF2 missed our pass mark (0.2 eV and 25%, with differences under 50% off and 85% right in sign). RPBE met it. Trends between faces are barely tested. No measured case had a halogen, a precursor or a large ligand, or was on Mo or a silicide.", "In all 26 whole reactions that were checked against tabulated enthalpies (of metal halides, carbonyls and RuO₄), all four methods put the way from the gaseous precursor to the film too far uphill, by a mean 1.6 to 1.9 eV a molecule (47% to 57% of the mean size). Their spread doesn't show this error, and how it's shared among the steps is unknown.", "A random 162 steps were searched again on PET-MAD alone, about three times as hard and from another seed. In rev-vdW-DF2 its top was over 0.1 eV lower (about 14% of a typical barrier) in 24, and that much higher in 11. Only 10 of the lower ones were converged saddles that lead to the products, and those were at most 0.5 eV lower.", "As a test of the program alone, VASP made r²SCAN+rVV10 single points on the same structures for 1099 steps of smaller fragments without spin. Its barriers differed from our DFT code's by a mean 0.004 eV (0.6% of their mean size), and by at most 0.03."], "outcome": "The top is a saddle that was converged on DFT's forces, with a negative curvature along its mode. DFT relaxations from its two sides gave the structures before and after it. Those could stop at 0.05 eV/Å, so either may be a shelf and no true minimum.", "top_above_the_reactants_eV": {"rev-vdW-DF2": 1.5, "r²SCAN+rVV10": 1.58, "optB88-vdW": 1.46, "RPBE": 1.36, "range": "0.22 eV, 15% of their mean size (0.12 eV without RPBE)"}, "reaction_energy_eV": {"rev-vdW-DF2": 0.98, "r²SCAN+rVV10": 1.16, "optB88-vdW": 0.97, "RPBE": 0.83, "range": "0.33 eV, 34% of their mean size (0.19 eV without RPBE)", "signs": "agree"}, "rates": {"about": "By transition-state theory, at kT/h over the highest in free energy of the top and the two sides, with no tunnelling, diffusion or count of equivalent paths. Where two fragments meet, a constant is per site, and is to be multiplied by both coverages. The adsorbate's atoms vibrate harmonically on a rigid slab, with imaginary modes and those under 50 cm⁻¹ raised to that, which understates the entropy of what is loosely bound.", "°C": [200, 300, 400], "forward": {"rev-vdW-DF2_zero_point_change_to_the_top_eV": -0.01, "rev-vdW-DF2_prefactor_over_the_top_at_300_°C_per_s": "8.6e+12", "log10_rate_constant_per_s": {"rev-vdW-DF2": [-2.9, -0.1, 1.8], "r²SCAN+rVV10": [-3.8, -0.8, 1.2], "optB88-vdW": [-2.5, 0.2, 2.1], "RPBE": [-1.4, 1.1, 2.9], "range": [2.4, 1.9, 1.7], "range_without_RPBE": [1.3, 1.0, 0.9]}}, "backward": {"rev-vdW-DF2_zero_point_change_to_the_top_eV": -0.01, "rev-vdW-DF2_prefactor_over_the_top_at_300_°C_per_s": "1.3e+12", "log10_rate_constant_per_s": {"rev-vdW-DF2": [6.7, 7.7, 8.3], "r²SCAN+rVV10": [7.7, 8.5, 9.0], "optB88-vdW": [7.0, 7.9, 8.5], "RPBE": [6.6, 7.5, 8.2], "range": [1.1, 1.0, 0.8], "range_without_RPBE": [1.0, 0.8, 0.7]}}}, "in_rev-vdW-DF2": {"apart": {"Hf(CH3O)*": "Hf to 4 Hf and 2 Si; O to 1 Hf", "Hf*": "Hf to 4 Hf and 2 Si", "CH3O*": "O to 1 Hf"}, "along_the_path": {"before": {"eV_against_the_top_on_the_structures_mesh": -1.23, "parting_Hf1–O6_Å": 2.04, "bonded": "Hf to 4 Hf and 2 Si; O to 1 Hf"}, "top": {"eV_against_the_top_on_the_structures_mesh": 0.0, "parting_Hf1–O6_Å": 4.1, "bonded": "Hf to 2 Hf and 3 Si; O to 1 Hf"}, "after": {"eV_against_the_top_on_the_structures_mesh": -0.01, "parting_Hf1–O6_Å": 4.44, "bonded": "Hf to 2 Hf and 3 Si; O to 1 Hf"}}, "at_the_top": {"bonds_to_the_slab_Å": {"Hf1–Si(s)": [2.68, 2.82, 3.23], "Hf1–Hf(s)": [2.79, 2.95], "O6–Hf(s)": [1.93]}, "own_bonds_Å": {"C2–H3": 1.11, "C2–H4": 1.1, "C2–H5": 1.1, "C2–O6": 1.4}, "bader_charge_e": -0.05, "bader_charges_e": {"Hf1": 0.57, "C2": 0.55, "H3": 0.01, "H4": 0.01, "H5": -0.0, "O6": -1.17}, "work_function_eV": {"clean": 4.4, "with_it": 3.76}, "d_band_centre_of_the_bonded_atoms_when_clean_eV": 1.4, "moment_of_the_cell_μB": 0.51, "largest_move_of_a_slab_atom_Å": 0.35, "wavenumbers_cm-1": "35 52 64 70 79 132 153 193 433 1129 1135 1143 1422 1434 1437 2882 2940 2953", "structure_Å": "Hf1 0.00 0.00 1.42; C2 0.10 4.67 3.07; H3 1.13 5.08 3.08; H4 -0.61 5.50 3.26; H5 0.01 3.94 3.89; O6 -0.17 4.07 1.84; Si(s) 0.45 1.26 -0.90; Hf(s) -1.13 -0.97 -0.94; Hf(s) 2.20 -0.71 -0.41; Si(s) -1.82 1.65 0.04; Si(s) 0.57 -2.88 0.09; Hf(s) -0.19 3.92 -0.08"}}, "doubts": ["Some of these results are doubtful; see the notes after them."], "notes_on_the_results": {"doubts": ["On a rigid slab the saddle has no imaginary mode, so its lowest one is left out of the rates."]}, "run_times": ["a search for a fragment's poses with the learned potential PET-MAD (54 atoms): 327 s on 16 vCPUs (AMD EPYC).", "a search for a step's saddles with the learned potential PET-MAD (54 atoms): 949 s on 16 vCPUs (Intel Xeon).", "rev-vdW-DF2 search for a saddle and its ends in our DFT code, with the learned potential PET-MAD choosing the steps, 2 runs (54 atoms): 752 to 1,473 s each on 16 vCPUs (AMD EPYC).", "rev-vdW-DF2 relaxation of a slab in our DFT code (48 atoms): 69 s on 16 vCPUs (Intel Xeon).", "rev-vdW-DF2 single point on a slab in our DFT code, with a search for lower electronic states, 3 runs (48 to 54 atoms): 25 to 417 s each on 16 vCPUs (Intel Xeon).", "r²SCAN+rVV10 single point on a slab in our DFT code, with a search for lower electronic states, 2 runs (48 to 54 atoms): 90 to 643 s each on 16 vCPUs (AMD EPYC, Intel Xeon).", "optB88-vdW single point on a slab in our DFT code, with a search for lower electronic states, 2 runs (48 to 54 atoms): 50 to 420 s each on 16 vCPUs (AMD EPYC).", "RPBE single point on a slab in our DFT code, with a search for lower electronic states, 2 runs (48 to 54 atoms): 24 to 206 s each on 16 vCPUs (AMD EPYC).", "searches for saddles and their ends with a learned potential, and not DFT (54 atoms): 34 s on one shared H100.", "rev-vdW-DF2 force constants of an adsorbate by finite differences in our DFT code (54 atoms): 1,053 s on 16 vCPUs (Intel Xeon)."]}